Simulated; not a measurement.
{"formula": "Nb3MoMn2", "space_group": "P4/mmm", "property": "Bader charges", "method": {"name": "r²SCAN, with Bader's analysis of the density", "program": "our DFT code", "known_error": "In our tests on over 100 crystals, our DFT code's and VASP's mean charges of an element differed by 0.01 e in the median, and by about 0.3 e at most, in perchlorates, where our DFT code's match a calculation with all the electrons."}, "notes": ["A Bader charge is not an oxidation state: in a salt it's usually smaller, and in an alloy it also counts how the atoms share the space.", "Our own script averages the atoms' charges, and gives any maximum of the density on a bond between two like atoms of a non-metal or metalloid to those atoms.", "Electrons between the atoms, as in an electride, count as an atom's unless the density has a maximum there.", "The remaining notes are on the crystal's structure and ground state.", "r²SCAN can give a metal moments that are too large, or that the real one lacks, and can choose the wrong order."], "structure": {"cell": {"a": 3.185, "c": 9.373}, "sites": [["Nb", "1a", 0, 0, 0], ["Nb", "2g", 0, 0, 0.3325], ["Mo", "1d", 0.5, 0.5, 0.5], ["Mn", "2h", 0.5, 0.5, 0.16]], "relaxed_in": "r²SCAN", "starting_structure": "a calculated one from the Alexandria database"}, "values": {"mean_charges_e": {"Nb": 0.54, "Mo": -0.64, "Mn": -0.48}, "mean_basin_volumes_Å3": {"Nb": 15.7, "Mo": 17.9, "Mn": 15.0}}, "ground_state": {"method": "r²SCAN", "program": "our DFT code", "energy_above_hull_meV_per_atom": 82, "magnetic_order": "antiferromagnetic"}, "run_times": {"this_property": ["Our DFT code, r²SCAN single point with Bader charges (12 atoms, 484 k-points, spin-polarised): 32 s on 16 vCPUs (AMD EPYC)."]}}